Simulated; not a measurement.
{"fragment": "Rh(CH2CHCH2)3", "formula": "RhC9H15", "covered_by": "O*, 14 in the cell, or 7.9 a nm²", "face": "Rh(211)", "about": "Part of a network of reactions for the thermal atomic layer deposition of Rh on itself. The slab was cut from the crystal at rev-vdW-DF2's lattice (a = 3.811 Å), and is 8.4 Å thick, with its lowest 50% of atoms held. It has (111) terraces three atoms wide, between (100) steps. In rev-vdW-DF2's tests of this slab with Cl, CO and an adatom, a finer k-mesh than the energies' moved an energy of adsorption by up to 0.02 eV (1.3%), a wider cell (where the site was the same) by 0.006 eV (0.4%), and more held layers by 0.03 eV (1.7%), where the percentages are of those energies' mean size. The clean slab has no moment in rev-vdW-DF2, but r²SCAN+rVV10 has a magnetic state that is 2 meV an atom lower, which isn't used.", "method": "Plane-wave PAW DFT in our DFT code. rev-vdW-DF2 made the structures and vibrations, from starts that learned potentials proposed, and r²SCAN+rVV10, optB88-vdW and RPBE are single points on those structures. optB88-vdW is close kin to rev-vdW-DF2, so their agreement shows little. RPBE has no dispersion, so it binds large fragments too weakly, to the slab and to each other. A star marks what is adsorbed. Energies are electronic, with no zero-point energy unless they say so. PET-MAD ran with D3 dispersion. The slab is Rh120, with its lowest 60 atoms held, in a cell of 1.78 nm² by 27.5 Å, with a dipole correction. Its k-mesh is 2×2 shifted for structures and 2×2 shifted for energies, which are extrapolated from a Gaussian smearing of 0.2 eV. Each energy had a search for lower electronic states. rev-vdW-DF2's also tested for a magnet, and the other methods have spin only where it found one. In a bond or a structure the slab's atoms are marked (s) and the layer's (l), and z is from the slab's highest atom under the layer alone. Atoms count as bonded within 1.22 times the sum of their covalent radii plus 0.1 Å, and hollows of different stacking aren't told apart. Wavenumbers are with the slab held still, so by the reduced mass the stretch of a bond to one of its atoms is too low, by up to about half where that atom is much the lighter. The layer is held still too, so the stretch of a heavy atom's bond to one of its light atoms can be several times too low. The layer's copies are spectators, and whatever the equation names is added to them. Every structure has that same count, which stay whole on the slab but are arranged anew, and its energy is taken against the layer alone, as its own search arranged it, which needn't be the lowest way. What is added can squeeze the spectators into the rest of a small cell, which can cost more than on a wide face at this coverage. Only a metal atom that is added, bare or in a complex, may bond to spectators, and not if one of its ligands is their like. Any other bond to one counts as another species, and so as another step. Whether such a layer would form, or last at a process's temperature, isn't tested here.", "the_layer_alone_in_rev-vdW-DF2": {"copies_by_their_bonds": {"O to 3 Rh": 13, "O to 2 Rh": 1}}, "known_errors": ["Against 9 binding energies of H, O and small molecules on Ru, Rh and Ir, derived from measurements, the mean absolute error was 0.33 eV (29% of the mean size) in rev-vdW-DF2, 0.49 (43%) in r²SCAN+rVV10, 0.33 (29%) in optB88-vdW and 0.29 (25%) in RPBE. In rev-vdW-DF2, all of them were too strong. RPBE's error is mostly that of NH₃ and two alkanes, which it binds too weakly or not at all. In rev-vdW-DF2, 7 differences between them of over 0.2 eV (0.61 on average) were 25% off, and 100% had the right sign. So rev-vdW-DF2 missed our pass mark (0.2 eV and 25%, with differences under 50% off and 85% right in sign). Trends between faces are barely tested. No measured case had a halogen, a precursor or a large ligand, or was on Mo or a compound.", "In all 26 whole reactions that were checked against tabulated enthalpies (of metal halides, carbonyls and RuO₄), all four methods put the way from the gaseous precursor to the film too far uphill, by a mean 1.6 to 1.9 eV a molecule (47% to 57% of the mean size). Their spread doesn't show this error, and how it's shared among the steps is unknown.", "That check is of clean faces. Among spectators only two values were checked, water's binding among O on Ru and CO's barrier to burning among O on Rh (with 0.44 of a layer, against the measured 0.5), and the mean absolute error was 0.18 eV (20% of the mean size) in rev-vdW-DF2, 0.33 (37%) in r²SCAN+rVV10, 0.18 (21%) in optB88-vdW and 0.27 (30%) in RPBE. These are too few for a pass.", "A lower arrangement may exist. A fragment that is no step's reactant has seldom had such a start.", "Of 161 random states and tops on covered faces, a search twice as long from another seed found one lower by over 0.1 eV for 29 (18%), by 1.12 eV at most, and only a higher one for 25. It found one for 1 of the 2 that had none.", "In 14 random cases with no spin in the narrower cells, VASP's r²SCAN+rVV10 gave the saddles' heights over their two ends within 0.008 eV of this program's on average (1.0% of their mean size), and 0.04 eV at worst."], "search": "The learned potential PET-MAD relaxed 112 starts, and then 96 changes to the lowest. The starts brought the free molecule down onto the layer or into a hole in it, or took its poses from the clean face, so a lower form may lie behind a barrier. Some were set aside, as two spectators came within bonding distance (2 starts); it broke up (1 start). Another learned potential relaxed the lowest again. DFT relaxed 5 of the proposed structures.", "reaction": "Rh(CH2CHCH2)3(g) → Rh(CH2CHCH2)3*", "its_energy_eV": {"covered": {"rev-vdW-DF2": -1.94, "r²SCAN+rVV10": -2.52, "optB88-vdW": -1.98, "RPBE": 0.82, "range": "3.34 eV, 184% of their mean size (0.58 eV without RPBE)", "signs": "differ, but only by RPBE's"}, "clean": {"rev-vdW-DF2": -4.3, "r²SCAN+rVV10": -4.99, "optB88-vdW": -4.16, "RPBE": -1.69}}, "rise_from_the_clean_face_eV": {"rev-vdW-DF2": 2.36, "r²SCAN+rVV10": 2.46, "optB88-vdW": 2.17, "RPBE": 2.51, "range": "0.34 eV, 14% of their mean size (0.29 eV without RPBE)", "signs": "agree"}, "entrance": "PET-MAD pressed the molecule through the layer onto the slab and lifted it off in several ways, and DFT relaxed only the highest point of the lowest one or two, with the height of its centre held and springs that keep its bonds from stretching far, which can raise it. A point whose layer then moved by over 0.8 Å is passed over, so the easiest way in may be lower. It lay 3.1 Å from the slab, and at -0.37 eV against the free molecule in rev-vdW-DF2. So no clear barrier over the gas was seen, but the potential may hide one further in. The layer moved by up to 0.3 Å in that relaxation, so a point further in may lie higher.", "in_rev-vdW-DF2": {"bonded": "Rh to 4 Rh; C to 1 Rh (×5)", "bonded_on_the_clean_face": "Rh to 5 Rh; C to 1 Rh (×3); C to 2 Rh (×3); H to 1 Rh (×2)", "bonds_to_the_slab_Å": {"Rh1–Rh(s)": [2.75, 2.76, 2.82, 2.92], "C5–Rh(s)": [2.24], "C7–Rh(s)": [2.18], "C10–Rh(s)": [2.15], "C13–Rh(s)": [2.19], "C23–Rh(s)": [2.1]}, "own_bonds_Å": {"Rh1–C2": 2.09, "C2–C5": 1.47, "C5–C7": 1.42, "C10–C13": 1.42, "Rh1–C15": 2.18, "C13–C15": 1.49, "Rh1–C18": 2.12, "Rh1–C21": 2.32, "C18–C21": 1.41, "C21–C23": 1.46}, "bader_charge_e": 0.34, "bader_charges_e": {"Rh1": 0.35, "C2": -0.06, "C5": -0.07, "C7": -0.12, "C10": -0.11, "C13": -0.07, "C15": -0.09, "C18": -0.06, "C21": -0.06, "C23": -0.09}, "work_function_eV": {"the_layer_alone": 5.82, "with_it": 5.18}, "wavenumbers_cm-1": "57 86 110 126 137 157 173 192 200 226 239 248 290 301 314 352 360 361 404 425 440 520 550 564 666 700 721 726 764 800 867 883 899 924 929 954 973 974 983 1000 1015 1019 1039 1055 1100 1137 1173 1193 1201 1208 1225 1346 1354 1360 1394 1401 1408 1445 1450 1457 2894 2935 2941 2967 2998 3004 3011 3014 3038 3041 3046 3058 3088 3102 3104", "to_the_nearest_spectators_Å": ["H9–O(l) 2.22", "H6–O(l) 2.36", "H25–O(l) 2.49"], "structure_Å": "Rh1 0.00 0.00 0.97; C2 -1.20 1.12 2.28; H3 -2.03 0.49 2.62; H4 -0.54 1.36 3.13; C5 -1.68 2.37 1.67; H6 -0.92 3.10 1.37; C7 -2.98 2.87 1.93; H8 -3.69 2.26 2.49; H9 -3.11 3.95 2.03; C10 4.18 1.13 1.79; H11 5.13 0.63 2.00; H12 4.19 2.21 1.96; C13 2.98 0.40 1.84; H14 3.06 -0.66 2.11; C15 1.63 1.00 2.01; H16 1.36 0.96 3.08; H17 1.60 2.06 1.69; C18 0.37 -1.24 2.66; H19 1.33 -1.74 2.53; H20 0.26 -0.66 3.58; C21 -0.78 -1.86 2.12; H22 -1.75 -1.58 2.54; C23 -0.70 -3.18 1.50; H24 -1.17 -3.93 2.16; H25 0.31 -3.48 1.21; Rh(s) -0.52 -0.35 -1.72; Rh(s) 1.33 1.40 -0.98; Rh(s) 1.83 -1.22 -0.94; Rh(s) -2.47 -0.73 -0.16; Rh(s) -3.03 2.02 -0.08; Rh(s) 3.69 0.56 -0.23; Rh(s) -2.01 -3.40 -0.14; O(l) -3.72 5.88 1.11; O(l) -0.59 4.97 -0.02; O(l) 1.43 -5.33 -0.02"}, "notes": ["Rh(CH2CHCH2)3* is bound differently on the clean face (Rh to 5 Rh; C to 1 Rh (×3); C to 2 Rh (×3); H to 1 Rh (×2)), so the two faces' values are of unlike states."], "doubts": ["Some of these results are doubtful; see the notes after them."], "notes_on_the_results": {"doubts": ["In rev-vdW-DF2 2 of 4 starts of Rh(CH2CHCH2)3* on the clean face didn't stay as they were. The lowest of those became Rh(CH2CHCH2)2* + CH2CHCH2*, 0.73 eV below the given state, which may be short-lived.", "On PET-MAD 13 of 112 starts of Rh(CH2CHCH2)3* on the clean face broke up, so it may split as it lands. Its state is only the lowest that stayed whole."]}, "run_times": ["a search for a fragment's layers with the learned potential PET-MAD (160 atoms): 5,590 s on 16 vCPUs (Intel Xeon).", "anneals by molecular dynamics, and relaxations with a learned potential, and not DFT (134 atoms): 45 s on one shared H100.", "relaxations with a learned potential, and not DFT, 2 runs (134 to 159 atoms): 1 s each on one shared H100.", "rev-vdW-DF2 relaxation of a slab in our DFT code, 9 runs (134 to 159 atoms): 206 to 1,964 s each on 16 vCPUs (AMD EPYC, Intel Xeon).", "rev-vdW-DF2 single point on a slab in our DFT code, with a search for lower electronic states, 7 runs (134 to 159 atoms): 84 to 1,329 s each on 16 vCPUs (AMD EPYC, Intel Xeon).", "a search for a fragment's poses with the learned potential PET-MAD (145 atoms): 4,305 s on 16 vCPUs (Intel Xeon).", "a search for a fragment's poses among spectators with the learned potential PET-MAD (159 atoms): 3,311 s on 16 vCPUs (Intel Xeon).", "r²SCAN+rVV10 single point on a slab in our DFT code, with a search for lower electronic states, 4 runs (134 to 159 atoms): 401 to 945 s each on 16 vCPUs (AMD EPYC, Intel Xeon).", "optB88-vdW single point on a slab in our DFT code, with a search for lower electronic states, 4 runs (134 to 159 atoms): 98 to 254 s each on 16 vCPUs (AMD EPYC, Intel Xeon).", "RPBE single point on a slab in our DFT code, with a search for lower electronic states, 4 runs (134 to 159 atoms): 69 to 160 s each on 16 vCPUs (AMD EPYC).", "rev-vdW-DF2 force constants of an adsorbate by finite differences in our DFT code, 5 runs (159 atoms): 1,880 to 6,003 s each on 16 vCPUs (AMD EPYC, Intel Xeon).", "rev-vdW-DF2 relaxation with a molecule's height held in our DFT code, with the learned potential PET-MAD choosing the steps, 2 runs (159 atoms): 741 to 1,963 s each on 16 vCPUs (AMD EPYC, Intel Xeon)."]}